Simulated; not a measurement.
{"formula": "CdSiSb2", "space_group": "I-42d", "property": "point defect", "of": {"defect": "Cd vacancy"}, "method": {"name": "HSE06 supercell at one k-point, with the atoms held where r²SCAN+rVV10 left them after a search in PBEsol, and corrected for its size", "program": "VASP 6.6.1, with our DFT code for the band gap and the permittivities, our DFT code for the step to the valence-band top, and pydefect 0.10.1 for the correction", "known_error": "This sort of defect wasn't checked systematically, but donors' levels deeper than 0.1 eV were 0.3 eV from measured ones on average, and anion vacancies' 0.5 eV. Any check of this hybrid's levels against measurement, here or in the notes, used r²SCAN's step from the supercell's highest filled level to the valence-band top. None was repeated with the hybrid's own step, which is used here. That step is calculated in our DFT code, and is taken to be the same in VASP."}, "notes": ["Charges from +2 to −2 were calculated, in a supercell of 48 atoms whose images lie 11.6 Å apart. There, at one mean-value k-point, away from Γ, VASP relaxed twelve defect structures with PBEsol, and then, with r²SCAN+rVV10, the best at each charge that the defect held. A relaxation stops, often at its first step in the second functional, once it is predicted to gain under 4 meV more in the first or 8 meV in the second, and that gain is counted. One that runs out of steps may have up to 50 meV left. The size correction (after Kumagai and Oba) uses a static permittivity of 16.0.", "At a charge of 0 or above, the vacancy's holes can bond the anions around it in many ways. So further starting structures brought those anions together, or moved one towards the empty site. The most promising new structures, if any, were also relaxed in r²SCAN+rVV10, and count where it finds them clearly lower. A still lower one isn't ruled out.", "The remaining notes are on the crystal's structure and ground state.", "Without spin–orbit coupling, a narrow gap in r²SCAN+rVV10 of a compound of Sb, Te, Hg or Tl can be too wide as well as too narrow.", "With spin–orbit coupling a gap in r²SCAN+rVV10 is usually too narrow, so it needn't be nearer the real one than the gap without."], "caution": "Some of these results are doubtful; see the notes after them.", "structure": {"cell": {"a": 6.318, "c": 11.984}, "sites": [["Cd", "4a", 0, 0, 0], ["Si", "4b", 0, 0, 0.5], ["Sb", "8d", 0.2788, 0.25, 0.125]], "relaxed_in": "r²SCAN+rVV10", "starting_structure": "a calculated one from the Alexandria database"}, "values": {"host_band_gap_eV": 0.94, "stable_charges": [0, -1, -2], "further_charges_may_be_stable": true, "transition_levels": [{"charges": "0/-1", "above_valence_band_eV": null, "below_conduction_band_eV": null}, {"charges": "-1/-2", "above_valence_band_eV": null, "below_conduction_band_eV": null}]}, "ground_state": {"method": "r²SCAN+rVV10", "program": "our DFT code", "energy_above_hull_meV_per_atom": 79, "magnetic_order": "none"}, "notes_on_the_results": {"notes": ["VASP then ran HSE06 on two of the defect's structures and on the perfect cell, with the atoms held. Those are the states that were stable in r²SCAN or might become so, and the hybrid hasn't tested any other charge. The valence-band top is the perfect cell's highest level, moved by HSE06's own step from its k-point to the true top, and the gap of 0.9 eV is HSE06's by our DFT code. These values leave out spin–orbit coupling, which narrows the ground state's gap by 0.14 eV. The step from the perfect cell's highest filled level to the valence-band top is 0.42 eV, by two HSE06 runs in our DFT code on r²SCAN+rVV10's structures: the perfect supercell at its one k-point, and the crystal's own cell on a k-mesh. Having only one k-point shifts that level, usually downwards through the exact exchange, and counting the step from it cancels that error.", "A carrier is widely spread in the hybrid. In so small a cell its exchange with itself and the size correction then make its level too deep, so that isn't settled. In our tests such acceptors came out 0.15 to 0.35 eV deeper than measured.", "As the Fermi level rises through the gap, the defect's charge goes from 0 to −1, then −2. (0/−1) isn't settled: at a charge of 0, a further hole may well be held like the one before it, but this method can't show by how much. (−1/−2) isn't settled, and came out 0.08 eV above the valence-band top and 0.85 eV below the conduction-band bottom. It isn't known whether the defect can turn positive.", "Counting from the valence-band top, the study from r²SCAN+rVV10's energies, in the same gap, has (0/−1) shallow, about 0.013 eV from the valence-band top by a hydrogen-like model; (−1/−2) shallow, about 0.052 eV from the valence-band top by a hydrogen-like model.", "At a charge of −2, its 4 nearest Sb (at first 2.80 Å away) move about 0.35 Å inwards. At a charge of −1, with one unpaired electron and 41% of the atoms' spin on six Sb, its 4 nearest Sb (at first 2.80 Å away) move about 0.4 Å inwards.", "At a charge of −1 a carrier has a wide orbital, which in so small a cell gains up to 0.09 eV too much by exchange with itself, so it may be bound that much less."]}, "run_times": {"this_property": ["Our DFT code, r²SCAN single point, 2 runs (8 atoms): 6 s (36 k-points) and 9 s (200 k-points) on 4 vCPUs (AMD EPYC).", "Our DFT code, r²SCAN single point with band energies, 2 runs (8 atoms, 5×5×5 k-mesh): 9 s (bands at 3 k-points) and 19 s (bands at 61 k-points) on 4 vCPUs (AMD EPYC).", "Our DFT code, HSE06 single point with band energies (8 atoms, 75 k-points, bands at 2 k-points): 62 s on 16 vCPUs (AMD EPYC).", "Our DFT code, r²SCAN single point with band energies (8 atoms, 75 k-points, bands at 4 k-points): 15 s on 4 vCPUs (Intel Xeon).", "Our DFT code, r²SCAN DFPT Γ-point phonons, permittivity and Born charges with their ground state (8 atoms, 200 k-points, further k-points of its own for the field's response): 1.9 min on 16 vCPUs (Intel Xeon).", "pydefect, finite-size charge corrections, 9 runs: 2 to 3 s each on 4 vCPUs (AMD EPYC), summing to 20 s.", "Our DFT code, HSE06 single point of the perfect supercell for the step to the valence-band top (48 atoms, 1 k-point): 27 s on 16 vCPUs (Intel Xeon).", "Our DFT code, HSE06 single point with band edges for the step to the valence-band top (8 atoms, 125 k-points): 28 s on 16 vCPUs (Intel Xeon).", "Its runs, timed or not, include those on the perfect crystal, and the semilocal search for the defect's structures."]}}